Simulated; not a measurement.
{"formula": "La2Rh4Ga3Sn", "space_group": "P-4m2", "property": "Mössbauer parameters", "of": {"nucleus": "119Sn"}, "method": {"name": "r²SCAN", "program": "dft", "known_error": "In our tests its isomer shifts missed 27 measured ones by 0.12 mm/s on average, and its splittings were typically a quarter off, and too large for tin(II)."}, "notes": ["The parameters are for atoms at rest. Velocities are for the γ ray of 23.87 keV. The splitting has the sign of eQVzz, for the excited level's tabulated quadrupole moment Q of −132 mb (Stone, IAEA, INDC(NDS)-0833, 2021).", "The isomer shift is against CaSnO₃ or SnO₂, from the density at the nucleus by a straight line that is fitted to the measured shifts of 27 sites. How well it ranks similar crystals hasn't been tested.", "Spin–orbit coupling is left out, which can move the gradients at and beside Sn. In our tests it moved some heavy elements' by next to nothing, and Bi's in Bi₂Se₃ by over half."], "structure": {"cell": {"a": 4.391, "c": 10.142}, "sites": [["La", "2g", 0, 0.5, 0.2346], ["Rh", "1a", 0, 0, 0], ["Rh", "1b", 0.5, 0.5, 0], ["Rh", "2g", 0, 0.5, 0.6375], ["Ga", "1c", 0.5, 0.5, 0.5], ["Ga", "2g", 0, 0.5, 0.882], ["Sn", "1d", 0, 0, 0.5]], "relaxed_in": "r²SCAN", "starting_structure": "a calculated one from the Alexandria database"}, "values": {"sites": {"Sn": {"isomer_shift_mm_per_s": 1.71, "quadrupole_splitting_mm_per_s": 0.58, "Vzz_1e21_V_per_m2": -7.0, "asymmetry": 0, "Vzz_axis": "along c"}}}, "ground_state": {"method": "r²SCAN", "program": "dft", "energy_above_hull_meV_per_atom": 22, "magnetic_order": "none"}, "notes_on_the_results": {"notes": ["By Löwdin's projections, Sn's valence shell holds 1.28 s and 2.60 p electrons, of which the p orbital along the axis of Vzz holds 0.94 electrons, and the two across it 0.83 each on average. These counts move charge from anions to cations, so they compare only between sites with like neighbours, and to about 0.03 electron. In our tests an imbalance of under 0.2 electron followed the gradient poorly. In a few test crystals an s electron was worth about +3.6 mm/s of shift, and a p electron −0.4."]}, "run_times": {"this_property": ["r²SCAN single point with electric field gradients (10 atoms, 2,028 k-points): 37 s on 16 vCPUs (AMD EPYC).", "r²SCAN single point with electric field gradients (10 atoms, 968 k-points): 56 s on 4 vCPUs (AMD EPYC).", "r²SCAN single point (10 atoms, 432 k-points): 42 s on 4 vCPUs (AMD EPYC).", "Together these used 16 vCPU-minutes."]}}